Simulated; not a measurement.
{"formula": "Ge2Sb2Te5", "space_group": "Cm", "property": "lattice thermal conductivity", "of": {"temperature_K": 300}, "method": {"name": "harmonic phonons by finite displacements in r²SCAN+rVV10", "program": "Our DFT code for the forces and phonopy 4.13 for the interpolation, with our own scripts for the force constants and sums", "known_error": "In our tests of r²SCAN, 11 of 136 crystals with a measured structure had an imaginary mode, and in 7 crystals whose lowest mode was at 20i to 73i cm⁻¹, VASP's lay within 9 cm⁻¹ of it."}, "notes": ["The electrons are smeared by 0.15 eV, which weakens any anomaly that comes from the Fermi surface.", "In a metal an imaginary mode can depend on the functional: in our test on a compound without moments, one of about 70i cm⁻¹ in r²SCAN was a real 75 in PBEsol.", "The k-points can move a metal's low modes far: in our tests a denser mesh raised one by half in one metal, and made a large imaginary one real in another.", "The values leave out spin–orbit coupling."], "caution": "Some of these results are doubtful; see the notes after them.", "structure": {"cell": {"a": 13.703, "b": 6.035, "c": 9.691, "beta": 136.11}, "sites": [["Ge", "2a", 0, 0, 0], ["Ge", "2a", 0.208, 0, 0.8004], ["Sb", "2a", 0.3817, 0, 0.5731], ["Sb", "2a", 0.5973, 0, 0.4206], ["Te", "2a", 0.079, 0, 0.4054], ["Te", "2a", 0.2747, 0, 0.1896], ["Te", "2a", 0.4848, 0, 0.0058], ["Te", "2a", 0.6879, 0, 0.8102], ["Te", "2a", 0.891, 0, 0.6189]], "relaxed_in": "r²SCAN+rVV10", "starting_structure": "a calculated one from the Materials Project"}, "values": {"conductivity_W_per_m_K": null}, "ground_state": {"method": "r²SCAN+rVV10", "program": "our DFT code", "energy_above_hull_meV_per_atom": 58, "magnetic_order": "none"}, "notes_on_the_results": {"notes": ["No conductivity was calculated, since the Boltzmann equation needs every phonon to be real.", "The imaginary modes weren't calculated again with more k-points, although too few can make one where the bands are steep.", "There are imaginary modes at 4 of the 6 wavevectors that were calculated. The lowest calculated mode is 64i cm⁻¹ at Γ. It has 53% of its kinetic energy on Ge, 35% on Te and 12% on Sb, and moves the atoms mostly along b. Ge moves furthest. So the crystal, as calculated, would distort at 0 K, unless zero-point motion prevents it. Heat can make such a structure stable, which harmonic phonons can't show.", "The remaining notes are on the crystal's structure and ground state.", "Another structure of this formula, one from the Materials Project in space group P-3m1, whose strongest bonds, judged by their lengths, form layers, lies 35 meV per atom below the crystal.", "The ground state's bands, in r²SCAN+rVV10, touch or overlap only slightly, and that functional can close a real gap."]}, "run_times": {"this_property": ["Our DFT code, r²SCAN+rVV10 single point, 145 runs: from 19 s (9 atoms, 256 k-points) to 93 s (18 atoms, 128 k-points) on 16 vCPUs (AMD EPYC), summing to 1.9 h.", "phonopy, phonon spectrum and thermal properties from given force constants (9 atoms): 2 s on 4 vCPUs (Intel Xeon).", "phonopy, phonon density of states from given force constants (9 atoms): 1 s on 4 vCPUs (Intel Xeon).", "Together these used 31 vCPU-hours."]}}